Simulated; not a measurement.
{"formula": "NaCu2AsSe4", "space_group": "I-42m", "property": "electric field gradients and quadrupole couplings", "method": {"name": "r²SCAN", "program": "dft", "known_error": "In our tests on 74 crystals, 83 quadrupole couplings of various elements lay typically 10% from the measured ones, and within 25% four times in five, though small ones can be far off."}, "notes": ["The gradients are for atoms at rest. Vzz is the tensor's principal value of largest size. A coupling is the size of eQVzz/h, for the isotope's tabulated quadrupole moment Q (Stone, IAEA, INDC(NDS)-0833, 2021).", "The remaining notes are on the crystal's structure and ground state.", "r²SCAN puts Cu's and Ag's filled d levels too high, so such a compound's gap is typically 0.6 to 1.1 eV too narrow, and can close."], "structure": {"cell": {"a": 6.095, "c": 10.146}, "sites": [["Na", "2a", 0, 0, 0], ["Cu", "4d", 0, 0.5, 0.25], ["As", "2b", 0, 0, 0.5], ["Se", "8i", 0.2193, 0.2193, 0.3573]], "relaxed_in": "r²SCAN", "starting_structure": "a calculated one from the Alexandria database"}, "values": {"sites": {"Na": {"Vzz_1e21_V_per_m2": 0.85, "asymmetry": 0.0, "isotope": "23Na", "quadrupole_coupling_size_MHz": 2.14, "highest_NQR_line_MHz": 1.07}, "Cu": {"Vzz_1e21_V_per_m2": 0.69, "asymmetry": 0.0, "Vzz_axis": "along c", "isotope": "63Cu", "quadrupole_coupling_size_MHz": 3.67, "highest_NQR_line_MHz": 1.83}, "As": {"Vzz_1e21_V_per_m2": 1.27, "asymmetry": 0.0, "isotope": "75As", "quadrupole_coupling_size_MHz": 9.57, "highest_NQR_line_MHz": 4.78}, "Se": {"Vzz_1e21_V_per_m2": 45.9, "asymmetry": 0.46}}}, "ground_state": {"method": "r²SCAN", "program": "dft", "energy_above_hull_meV_per_atom": 47, "magnetic_order": "none"}, "notes_on_the_results": {"notes": ["By Löwdin's projections, Cu's d orbitals hold 9.79 electrons, and dxy + dx²−y² − (dxz + dyz)/2 − dz² is −0.06, with z along the axis of Vzz. These counts move charge from anions to cations, so they compare only between sites with like neighbours, and to about 0.03 electron. A positive imbalance makes Vzz more positive, but uneven p orbitals, which aren't counted, often outweigh it."]}, "run_times": {"this_property": ["r²SCAN single point with electric field gradients (8 atoms, 200 k-points): 14 s on 4 vCPUs (Intel Xeon).", "r²SCAN single point (8 atoms, 200 k-points): 29 s on 4 vCPUs (Intel Xeon).", "Together these used 2.9 vCPU-minutes."]}}